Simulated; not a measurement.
{"formula": "Cs4Bi2MnCl12", "space_group": "R-3m", "property": "magnetic ground state among collinear orders", "method": {"name": "r²SCAN+U+rVV10 (U = 1.7 eV on Mn)", "program": "dft", "known_error": "On oxides and halides with a U in our tests, it told rightly whether a magnet has a net moment or is an antiferromagnet in 158 of 184, missed measured ordered moments by 0.3 μB on average, and gave an order to 10 of 11 that really have none. Its competing phases and elements may have used one too. Put on one zero, their energies agreed within 0.13 meV per atom in nine of ten, but about one magnetic run in fifty ended in another state."}, "notes": ["The moments are spins alone, and a site's is that within a sphere whose radius is about 0.4 of its atom's shortest bond.", "The values with spin–orbit coupling rest on a further run, with no atom moved and the spins started along c. All the others leave it out.", "In our tests on five chlorides and bromides, the gap in r²SCAN with a U was up to 1.5 eV too narrow.", "With spin–orbit coupling a gap in r²SCAN+U+rVV10 is usually too narrow, so it needn't be nearer the real one than the gap without.", "The nearest spins form triangles, whose three spins can't all be opposed. So a non-collinear order, which this search leaves out, may be lower."], "caution": "Some of these results are doubtful; see the notes after them.", "values": {"magnetic_order": "antiferromagnetic", "kind_of_order_is_decided_in_this_method": false, "net_moment_μB_per_formula_unit": 0.0, "site_moments_μB": {"Mn": [4.45, -4.45]}, "with_spin_orbit": {"sizes_of_spin_moments_μB": {"Mn": 4.45}}, "without_it_on_the_same_k_points": {"sizes_of_spin_moments_μB": {"Mn": 4.45}}, "list_of_orders": [{"order": "the ground state's order (spins opposed in 2/3 of the Mn–Mn pairs at 7.47 Å and 1/3 at 12.97 Å)", "energy_meV_per_magnetic_atom": -0.4}, {"order": "spins opposed in 2/3 of the Mn–Mn pairs at 7.47 Å and 2/3 at 12.97 Å", "energy_meV_per_magnetic_atom": -0.3}, {"order": "spins opposed in none of the Mn–Mn pairs at 7.47 Å and all at 12.97 Å", "energy_meV_per_magnetic_atom": -0.1}, {"order": "parallel spins", "energy_meV_per_magnetic_atom": 0}]}, "structure": {"cell": {"a": 7.474, "c": 36.689}, "sites": [["Cs", "6c", 0, 0, 0.1257], ["Cs", "6c", 0, 0, 0.3763], ["Bi", "6c", 0, 0, 0.2467], ["Mn", "3a", 0, 0, 0], ["Cl", "18h", 0.1586, 0.8414, 0.9605], ["Cl", "18h", 0.1664, 0.8336, 0.208]], "relaxed_in": "r²SCAN+U+rVV10 (U = 1.7 eV on Mn)", "starting_structure": "a calculated one from the Open Quantum Materials Database"}, "ground_state": {"method": "r²SCAN+U+rVV10", "program": "dft", "energy_above_hull_meV_per_atom": 0}, "notes_on_the_results": {"notes": ["By their coarse meshes of k-points, the list's energies can be several meV off.", "The magnetic order is undecided, since the lowest states are too close to rank with confidence. One of them has a net moment of 5.0 μB per formula unit, and the values are for another. Spins are opposed in 2/3 of the Mn–Mn pairs at 7.47 Å. The spins form alternating (101) layers, 6.4 Å apart. With its spins parallel, the net moment is 5.00 μB per formula unit, which counts the spin outside the spheres too. The spins lie 7.5 Å or more apart and hardly couple, so they would be paramagnetic at all but the lowest temperatures.", "This is the lowest state found from four collinear starts. The list's distances and energies, per Mn, are from rougher runs with fewer k-points, on the structure relaxed from parallel spins. With the full k-points, and relaxed only where that promised a gain, this state lies 0.3 meV per Mn below parallel spins. Relaxing this order promised next to no gain, so its structure is the one to which the parallel start relaxed. The gap depends on the order: in r²SCAN+U+rVV10 and on the same k-points, another state, with a net moment of 5.0 μB per formula unit, has a gap that is 0.14 eV narrower.", "The ground state's band edges weren't searched for again with spin–orbit coupling, so its gap with that may be too wide."]}}